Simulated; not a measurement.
{"material": "amorphous Hf₄₄Zr₃₅Y₂₁ oxynitride with 8% N", "nominal_atomic_percent": {"Hf": 15.59, "N": 5.17, "O": 59.4, "Y": 7.44, "Zr": 12.4}, "how_its_cells_were_made": "The learned potential PET-MAD-S 1.6 cooled 6 melts of about 96 atoms (starting temperature 4300 to 4500 K) at 94 to 880 K/ps, with its pressure corrected to DFT's, to 45% of their starting temperature, and then to 300 K in a few ps. VASP, in r²SCAN+rVV10 without spin, then relaxed each glass's atoms and volume at 0 K. Springs kept the hot anions from pairing. So fast a quench leaves more disorder than a real glass has, and the composition may really crystallise or unmix.", "cell": "Number 5 of 6. One cell's values scatter about the glass's.", "atoms_in_the_cell": {"Hf": 15, "N": 5, "O": 57, "Y": 7, "Zr": 12}, "structure": {"method": "A learned potential's quench, last relaxed in r²SCAN+rVV10 by our DFT code.", "cubic_cell_side_angstrom": 10.673, "positions_angstrom": {"Hf": [[8.36, 8.47, 4.61], [6.27, 1.69, 10.42], [0.31, 5.23, 4.22], [2.16, 5.66, 8.51], [7.07, 8.16, 0.48], [8.95, 10.61, 9.68], [5.35, 3.34, 2.49], [0.87, 3.21, 10.14], [6.15, 0.2, 4.96], [1.72, 0.45, 0.06], [8.87, 5.46, 9.18], [10.3, 7.14, 6.79], [3.84, 1.67, 8.08], [4.38, 10.65, 2.35], [10.66, 3.32, 6.66]], "N": [[5.53, 5.14, 3.59], [9.36, 3.86, 5.06], [6.7, 3.55, 0.61], [5.43, 2.88, 8.81], [9.53, 2.07, 2.53]], "O": [[2.21, 0.73, 6.67], [4.93, 1.53, 1.24], [10.57, 1.15, 9.98], [1.31, 2.66, 5.01], [7.01, 6.99, 4.98], [4.86, 9.51, 4.06], [7.95, 0.91, 0.65], [1.88, 4.85, 10.43], [3.87, 3.11, 6.4], [1.68, 9.17, 4.99], [1.67, 7.57, 7.4], [8.87, 5.33, 2.64], [2.98, 9.91, 1.13], [9.87, 1.47, 6.49], [7.01, 9.32, 5.99], [4.88, 8.41, 7.96], [8.5, 6.63, 0.13], [9.77, 8.99, 6.0], [7.6, 1.16, 8.71], [5.63, 6.88, 10.5], [8.5, 6.73, 7.55], [2.62, 0.63, 3.38], [4.27, 4.44, 1.07], [1.77, 2.27, 1.06], [0.52, 8.09, 0.75], [6.92, 5.1, 8.76], [2.62, 7.14, 9.83], [4.42, 6.85, 5.61], [9.54, 6.69, 4.87], [3.34, 7.43, 2.39], [4.7, 0.42, 6.44], [4.11, 5.39, 8.31], [5.14, 1.45, 3.76], [0.57, 5.35, 6.34], [0.64, 6.65, 2.78], [5.55, 9.27, 1.28], [7.12, 1.75, 5.93], [10.12, 9.35, 8.59], [9.84, 8.83, 3.15], [9.72, 4.06, 10.58], [7.31, 9.17, 9.45], [2.19, 9.75, 9.32], [6.45, 4.59, 6.16], [9.04, 3.75, 7.95], [2.46, 1.87, 9.43], [1.23, 3.75, 8.22], [3.57, 3.34, 3.64], [0.78, 4.04, 2.64], [7.83, 10.57, 3.8], [8.92, 9.26, 0.69], [4.84, 0.32, 9.32], [7.3, 3.17, 3.38], [0.02, 6.37, 8.83], [7.54, 7.79, 2.53], [0.56, 0.04, 1.74], [2.34, 5.5, 4.38], [10.44, 0.55, 4.2]], "Y": [[5.29, 7.41, 3.33], [3.35, 8.63, 6.31], [1.57, 8.81, 2.78], [2.49, 5.43, 1.93], [6.28, 10.12, 7.89], [4.09, 8.67, 10.13], [6.18, 6.68, 7.16]], "Zr": [[8.56, 3.59, 1.57], [8.8, 1.97, 4.6], [4.09, 4.84, 5.09], [7.59, 5.08, 4.41], [9.24, 10.66, 2.2], [9.6, 7.24, 1.83], [3.24, 1.74, 5.03], [0.87, 8.22, 9.5], [7.07, 3.18, 7.53], [5.27, 4.81, 10.03], [0.94, 2.02, 2.92], [0.45, 10.54, 5.95]]}}, "density": {"method": "The volume that VASP's r²SCAN+rVV10 gave after the learned potential's quench.", "known_error": "It was 4% from the measured density (root mean square) in 45 oxide glasses and dense films.", "g_per_cm3": 7.34}, "thermal_conductivity": {"method": "Calculated by the harmonic theory of Allen and Feldman, in r²SCAN+rVV10 without spin, by our plane-wave PAW DFT code. That relaxed the cell's atoms again at its volume, to 0.003 eV/Å, and found its force constants by perturbation theory, at 500 eV and Γ. They were interpolated to 4×4×4 wavevectors, with the long-ranged forces of the Born charges. A mode's diffusivity sums its couplings to the others by the heat flux, and we gave that sum's delta function a Gaussian's standard deviation of 1.1 meV, which is four spacings of the lower half of the modes. The modes have Bose–Einstein statistics, and the structure is frozen at every temperature. Anharmonicity, the long free paths of sound waves, any electrons' heat and a film's interfaces are left out.", "known_error": "It usually reads low, and it failed its check on films. For about 55 bulk oxide glasses at room temperature, it gave a median 0.8 of the measured value, and 0.65 to 1.1 for eight in ten. About a quarter of those were measured as diffusivities, which we multiplied by our own heat capacities. For 19 oxide and nitride films the median was 0.8 too, but that range was 0.5 to 1.6, and it predicted the changes between one laboratory's films no better than assuming none. In–Zn and In–Ga–Zn oxides read 0.45 to 0.75, and no oxide of Hf or Zr could be checked. Other temperatures are nearly unchecked, and the cold values can be much lower still, as Si₃N₄'s was at 100 K.", "at_300_k_w_per_m_k": 0.907, "along_x_y_and_z_at_300_k_w_per_m_k": [0.937, 0.873, 0.909], "by_temperature_w_per_m_k": {"100 K": 0.434, "150 K": 0.615, "200 K": 0.748, "250 K": 0.841, "300 K": 0.907, "400 K": 0.986, "500 K": 1.03, "600 K": 1.06}}, "dielectric_response": {"method": "Perturbation theory in r²SCAN+rVV10 by our DFT code, on a shifted 2×2×2 mesh, with the ions' part from the harmonic modes at Γ. One soft mode can dominate that part in a cell.", "known_error": "These weren't themselves checked against measurements. In 356 oxide cells both constants were a median 2% above those of a method in VASP, whose static constant erred by about 25% against measured oxides. That one was 1.6 to 1.8 times too high for five of nine films with much La or Zr, and only 0.4 to 0.6 of the four highest measured constants, those of Nb₂O₅, SrTa₂O₆, LaLuO₃ and a bismuth borate.", "electronic_dielectric_constant": 4.74, "static_dielectric_constant": 23.7, "mean_born_charges_e": {"Hf": 5.05, "N": -3.22, "O": -2.59, "Y": 4.03, "Zr": 5.0}}, "notes_on_the_results": {"remarks": ["2 of the 6 melts showed Bragg peaks at first, and ended amorphous only when cooled again, faster."]}, "run_times": ["r²SCAN+rVV10 relaxation, perturbation theory with a field and Allen–Feldman sums in our DFT code (96 atoms): 750 s on 16 vCPUs (AMD EPYC)."]}